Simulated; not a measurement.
{"formula": "K3Pu2HfSe6", "space_group": "C2/m", "property": "orbital make-up of the electronic states", "method": {"name": "r²SCAN+rVV10, with Löwdin's projections of the states", "program": "our DFT code", "known_error": "In our tests on 61 crystals, our DFT code and VASP agreed within 0.05 eV on a centre and 1 point on a share nine times in ten, but another choice of orbitals often changes a share by 10 to 60% of itself, and typically moves a centre by 0.1 eV, or by 0.3 for an early metal's d and 0.7 for a metal's p."}, "notes": ["Our DFT code projects the states on free atoms' orbitals, made orthogonal by Löwdin's method, and our own script averages over energy, so counts and shares are approximate.", "A shell's centre is the mean energy of the middle 80% of its filled states, over all its element's atoms, and its marks are the means around their 10% and 90% points. Its count includes its share of the bonds, so a formally empty shell has one too.", "Energies are from the Fermi level, and states are counted down to −12 eV, or −17 for K 3p, Pu 6d, Hf 5d and Se 4p. A shell may have gaps between its marks, so its centre is a mean and needn't be a level. Weight in a distant band can pull a mark far out, and the centre too.", "In reality the 5f states of Pu are much changed by spin–orbit coupling and by correlation, which are left out, so their figures are only a rough guide.", "Densities of states are of both spins, and are converged to about 5%, except beside narrow peaks and in dips. Those at the Fermi level are averaged over about 0.1 eV, so beside a steep edge they take in its tail.", "The empty d shell of K isn't projected on, though those of Ca, Sr and Ba are. So the other atoms' figures take in part of that weight, and can read up to about a fifth higher than they would beside one of those three.", "The rest of the states lies in shells that aren't named, such as most elements' outer s, or in no orbital, as between the atoms. Most metals' empty p shells aren't projected on, so their neighbours' counts and shares take in part of that weight.", "The d shell of Pu is wide enough to take in part of the neighbours' states, so its weight in the filled states and at the Fermi level can be too high.", "These states are calculated without spin–orbit coupling, which would split Hf 5d and Se 4p.", "The remaining notes are on the crystal's structure and ground state.", "A partly filled 5f shell has several states in r²SCAN, and a calculation can end in one that is up to 0.1 eV per atom above the lowest, with another gap and another ranking of the magnetic orders. In our tests, r²SCAN's volumes for metals with moments on plutonium ran from 6% too small to 10% too large.", "The ground state's moments on plutonium are the spins alone, without the orbital moments that spin–orbit coupling brings. The real moments on plutonium, and their order, may be quite different, and in many such metals they vanish.", "DFT can miss strong correlation in the 5f bands of plutonium, so the real states at the Fermi level may be quite different.", "r²SCAN+rVV10 can give a metal moments that are too large, or that the real one lacks, and can choose the wrong order."], "caution": "The crystal's structure or ground state is in some doubt; see the notes after the results.", "structure": {"cell": {"a": 7.209, "b": 12.603, "c": 7.905, "beta": 107.99}, "sites": [["K", "2a", 0, 0, 0], ["K", "4g", 0, 0.3276, 0], ["Pu", "4h", 0, 0.1657, 0.5], ["Hf", "2d", 0, 0.5, 0.5], ["Se", "4i", 0.2598, 0, 0.7082], ["Se", "8j", 0.2231, 0.3457, 0.7062]], "relaxed_in": "r²SCAN+rVV10", "starting_structure": "a calculated one from the Alexandria database"}, "values": {"filled_shells": {"K 3p": {"electrons_per_atom": 6.0, "centre_eV": -15.31, "lower_mark_eV": -15.5, "upper_mark_eV": -15.0}, "Pu 6d": {"electrons_per_atom": 1.9, "centre_eV": null, "lower_mark_eV": null, "upper_mark_eV": -2.7}, "Pu 5f": {"electrons_per_atom": 5.5, "centre_eV": -0.94, "lower_mark_eV": -2.2, "upper_mark_eV": -0.4}, "Hf 5d": {"electrons_per_atom": 2.6, "centre_eV": null, "lower_mark_eV": null, "upper_mark_eV": -2.0}, "Se 4p": {"electrons_per_atom": 4.7, "centre_eV": -3.73, "lower_mark_eV": -5.0, "upper_mark_eV": -2.7}}, "states_at_the_fermi_level_per_eV_per_atom": 0.58, "mean_states_per_eV_per_atom_in_ranges_from_the_fermi_level": {"−1.5 to 0 eV": 0.56, "−0.3 to 0 eV": 0.28, "0 to 0.3 eV": 0.44, "0 to 1.5 eV": 0.52}, "shares_at_the_fermi_level_percent": {"Pu 5f": 76, "Hf 5d": 11, "Pu 6d": 7, "Se 4p": 3, "the rest": 3}, "states_at_the_fermi_level_per_eV_per_atom_of_its_element": {"Pu 6d": 0.25, "Pu 5f": 2.63, "Hf 5d": 0.75, "Se 4p": 0.038}}, "ground_state": {"method": "r²SCAN+rVV10", "program": "our DFT code", "energy_above_hull_meV_per_atom": 7, "magnetic_order": "ferromagnetic", "kind_of_order_is_decided_in_this_method": false}, "notes_on_the_results": {"notes": ["Part of Pu 6d lies far down, among the s bands, which pull its lower mark down to −13.8 eV, and can pull its centre too, which comes out at −5.64 eV, so neither is given as a value.", "Part of Hf 5d lies far down, among the s bands, which pull its lower mark down to −10.5 eV, and can pull its centre too, which comes out at −4.48 eV, so neither is given as a value.", "Within 1.5 eV of the Fermi level the density of states, per eV and atom and averaged over about 0.1 eV, is highest (1.46) at −0.60 eV. It stays above half of that from −0.72 to −0.48 eV. Within 1.5 eV of the Fermi level it is lowest (0.010) at −0.30 eV.", "The remaining notes are on the crystal's structure and ground state.", "The magnetic order is undecided, since the lowest states are too close to rank with confidence."]}, "run_times": {"this_property": ["Our DFT code, r²SCAN+rVV10 single point with density of states (12 atoms, 180 k-points, 1,089-point k-mesh for the density of states, spin-polarised): 2.3 min on 16 vCPUs (AMD EPYC)."]}}